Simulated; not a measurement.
{"formula": "YWN3", "space_group": "Pmc2_1", "property": "effective masses", "method": {"name": "r²SCAN without spin–orbit coupling or phonons, as the bare bands' conductivity masses, averaged over each edge's carriers at 300 K", "program": "The DFT code and BoltzTraP2 26.3.1", "known_error": "In our tests against HSE06 with spin–orbit coupling, r²SCAN's mean masses were 8% off for the electrons of 12 semiconductors and 13% off for the holes of nine, which were mostly too light."}, "notes": ["A carrier's mass is the harmonic mean over directions.", "The distance to the next band is the least at one k-point, among the states within 0.1 eV of the edge.", "Spin–orbit coupling on its heavy atoms can change the masses markedly.", "Coordinates of k are in the reciprocal axes of the conventional cell.", "The remaining notes are on the crystal's structure and ground state.", "The gap in r²SCAN is typically 20 to 30% too narrow, by our tests.", "With spin–orbit coupling a gap in r²SCAN is usually too narrow, so it needn't be nearer the real one than the gap without."], "caution": "The crystal's structure or ground state is in some doubt; see the notes after the results.", "values": {"electron_mass_mₑ": 0.76, "electron_masses_by_direction_mₑ": {"along b": 0.45, "along c": 0.75, "along a": 2.5}, "electron_density_of_states_mass_mₑ": 1.5, "effective_density_of_conduction_states_at_300_K_per_cm3": 4.4e+19, "conduction_bottom_at": "near k = (0.5, 0.33, 0)", "distance_to_the_next_conduction_band_eV": 0.38, "hole_mass_mₑ": 1.2, "hole_masses_by_direction_mₑ": {"along c": 0.76, "along b": 1.2, "along a": 2.3}, "hole_density_of_states_mass_mₑ": 1.3, "effective_density_of_valence_states_at_300_K_per_cm3": 3.7e+19, "valence_top_at": "zone-boundary point k = (0, 0.5, 0)", "distance_to_the_next_valence_band_eV": 0.79}, "structure": {"cell": {"a": 3.576, "b": 5.96, "c": 6.075}, "sites": [["Y", "2a", 0, 0.1538, 0], ["W", "2b", 0.5, 0.3088, 0.4706], ["N", "2a", 0, 0.2293, 0.373], ["N", "2b", 0.5, 0.1043, 0.7016], ["N", "2b", 0.5, 0.4162, 0.0949]], "relaxed_in": "r²SCAN", "starting_structure": "a calculated one from the Materials Project"}, "ground_state": {"method": "r²SCAN", "program": "dft", "energy_above_hull_meV_per_atom": 37, "magnetic_order": "none"}, "notes_on_the_results": {"notes": ["The remaining notes are on the crystal's structure and ground state.", "The crystal lies 37 meV per atom above another structure of this formula, one from our own calculations in space group Pnma."]}, "run_times": {"this_property": ["r²SCAN single point with band energies, 3 runs (10 atoms, 72 k-points): from 4 s (bands at 1 k-point) to 17 s (bands at 171 k-points) on 4 vCPUs (AMD EPYC), summing to 32 s.", "r²SCAN single point with band energies, 4 runs (10 atoms, 72 k-points): from 7 s (bands at 245 k-points) to 12 s (bands at 320 k-points) on 16 vCPUs (AMD EPYC), summing to 36 s.", "BoltzTraP2, band interpolation and Boltzmann transport (10 atoms, 4 bands, 740 irreducible k-points): 34 s on 4 vCPUs (Intel Xeon).", "Together these used 14 vCPU-minutes."]}}